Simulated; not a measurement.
{"series": "Splitting the dimer of Al(OtBu)Z2, in the gas", "what_changes": "the ligand Z", "about": "These values are gathered from the members' own records, and the series may have further members that aren't given here. A pair of members is compared in the methods that have both. The methods disagree on it if two put it in opposite orders, each by more than any stated margin, and it's otherwise too close to tell if one is within that margin. Signs are counted likewise. A percentage is null where the mean size is within the margin. Agreement between methods doesn't show that they're right.", "quantities": [{"quantity": "the reaction's enthalpy at 298 K, in kJ/mol", "methods_and_checks": ["Single points, in Gaussian bases, on PBE0-D3(BJ) structures, with shared vibrational and spin–orbit terms. CCSD(T) is in a triple-zeta basis, with MP2's correction to quadruple zeta. A member may never have been made. The check that follows covers only the members that are marked as within it. On 20 measured enthalpies of splitting dimers (halides of Li, Na, K, Al, Ga, In, Sn and Fe, and Al2Me6), ωB97M-V is off by a mean of 5 kJ/mol (3.1%), and passes the marks that were set beforehand."], "members": [{"member": "AlH2(OtBu) (Z = H)", "note": "The dimer is bridged by 2 OtBu.", "ωB97M-V": 261.5, "PBE0-D3(BJ)": 262.0, "r²SCAN-D4": 264.4, "ωB97M(2)": 255.9, "CCSD(T)": 261.6}, {"member": "AlMe2(OtBu) (Z = Me)", "note": "The dimer is bridged by 2 OtBu.", "ωB97M-V": 264.0, "PBE0-D3(BJ)": 260.6, "r²SCAN-D4": 262.3, "ωB97M(2)": 256.3, "CCSD(T)": 263.1}, {"member": "AlCl2(OtBu) (Z = Cl)", "note": "The dimer is bridged by 2 OtBu.", "ωB97M-V": 315.8, "PBE0-D3(BJ)": 313.6, "r²SCAN-D4": 310.7, "ωB97M(2)": 308.9, "CCSD(T)": 311.4}], "agreement": {"margin": 4.0, "all methods": {"on_each_member's_sign": {"agree": 3, "disagree": 0}, "on_each_pair's_order": {"agree": 2, "disagree": 0, "too_close_to_tell": 1}}, "PBE0-D3(BJ) against ωB97M-V": {"on_each_member's_sign": {"agree": 3, "disagree": 0}, "on_each_pair's_order": {"agree": 2, "disagree": 0, "too_close_to_tell": 1}, "mean_difference": -1.7, "mean_absolute_difference_as_percent_of_the_mean_size": 0.7, "mean_absolute_difference_in_changes_between_members_as_percent_of_their_mean_size": 7.2}, "r²SCAN-D4 against ωB97M-V": {"on_each_member's_sign": {"agree": 3, "disagree": 0}, "on_each_pair's_order": {"agree": 2, "disagree": 0, "too_close_to_tell": 1}, "mean_difference": -1.3, "mean_absolute_difference_as_percent_of_the_mean_size": 1.2, "mean_absolute_difference_in_changes_between_members_as_percent_of_their_mean_size": 14.7}, "ωB97M(2) against ωB97M-V": {"on_each_member's_sign": {"agree": 3, "disagree": 0}, "on_each_pair's_order": {"agree": 2, "disagree": 0, "too_close_to_tell": 1}, "mean_difference": -6.73, "mean_absolute_difference_as_percent_of_the_mean_size": 2.4, "mean_absolute_difference_in_changes_between_members_as_percent_of_their_mean_size": 3.9}, "CCSD(T) against ωB97M-V": {"on_each_member's_sign": {"agree": 3, "disagree": 0}, "on_each_pair's_order": {"agree": 2, "disagree": 0, "too_close_to_tell": 1}, "mean_difference": -1.73, "mean_absolute_difference_as_percent_of_the_mean_size": 0.6, "mean_absolute_difference_in_changes_between_members_as_percent_of_their_mean_size": 8.3}}}]}